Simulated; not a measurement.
{"formula": "Li2SnO3", "space_group": "C2/c", "property": "phonon spectrum", "method": {"name": "harmonic phonons by finite displacements in r²SCAN", "program": "The DFT code for the forces and phonopy 4.13 for the interpolation, with our own scripts for the force constants and sums", "known_error": "In our tests of r²SCAN on insulators without moments, the highest optical frequency at Γ, without any longitudinal shift, was typically 1.3% from the measured one (91 crystals) and the entropy at 298 K 1.2% (62), with nine in ten within about 6 and 4%, but one soft polar mode was 30% too low."}, "notes": ["The force constants are from frozen waves at 6 distinct wavevectors, on a superlattice that is at least 10 Å across.", "The LO–TO splitting is from Born charges and ε∞ found by perturbation theory with r²SCAN.", "The optical frequencies at Γ are without the shift of the longitudinal modes.", "The sums over the modes are given whether or not the crystal survives to each temperature, and leave out anharmonicity and thermal expansion.", "An instability between the calculated wavevectors could be missed, as could a weak one to a uniform strain.", "The Debye temperature is that of a Debye spectrum with the same mean frequency, and can lie far from the usual one, which rests on the sound waves.", "The dispersion's lines are in the reciprocal axes of the conventional cell, and run from Γ up to the wave that doubles the primitive cell. A point with * is interpolated, which is least sure for the lowest branches, and can make a real mode imaginary. At ζ = 0 the longitudinal modes have their shift for that direction.", "Wavevectors q are in the reciprocal axes of the conventional cell. After ≡ comes the shortest equivalent one.", "The values leave out spin–orbit coupling.", "The remaining notes are on the crystal's structure and ground state.", "The gap in r²SCAN is typically 20 to 30% too narrow, by our tests."], "values": {"has_imaginary_modes": false, "highest_frequency_cm-1": 682, "optical_frequencies_at_gamma_cm-1": [63, 67, 109, 110, 118, 120, 128, 164, 166, 171, 214, 226, 230, 233, 234, 240, 240, 244, 249, 250, 252, 252, 256, 271, 277, 277, 279, 287, 292, 294, 306, 314, 353, 354, 359, 364, 367, 370, 372, 379, 379, 384, 389, 401, 446, 446, 450, 452, 471, 475, 476, 479, 492, 502, 507, 508, 513, 541, 542, 551, 559, 562, 566, 566, 584, 602, 602, 630, 645], "highest_longitudinal_frequency_at_gamma_cm-1": 682, "frequencies_at_zone_boundary_cm-1": {"q = (0, 0, 1/2)": [44, 44, 46, 46, 91, 91, 112, 112, 118, 118, 169, 169, 197, 197, 226, 226, 233, 233, 244, 244, 251, 251, 252, 252, 257, 257, 272, 272, 278, 278, 291, 291, 302, 302, 337, 337, 360, 360, 369, 369, 375, 375, 380, 380, 388, 388, 445, 445, 450, 450, 475, 475, 477, 477, 503, 503, 510, 510, 512, 512, 536, 536, 562, 562, 568, 568, 601, 601, 608, 608, 655, 655], "q = (1, 0, 0) ≡ (0, 1, 0)": [45, 74, 104, 108, 115, 131, 133, 169, 170, 177, 179, 180, 185, 192, 198, 200, 210, 211, 212, 219, 231, 236, 243, 246, 247, 249, 250, 267, 276, 281, 285, 287, 292, 293, 320, 349, 357, 357, 371, 371, 377, 377, 394, 398, 403, 412, 413, 420, 440, 446, 460, 461, 474, 478, 483, 501, 517, 520, 521, 533, 536, 538, 550, 568, 572, 582, 589, 600, 619, 620, 644, 651], "q = (1/2, 1/2, 0)": [60, 78, 95, 114, 117, 118, 145, 160, 161, 167, 174, 178, 195, 197, 199, 205, 206, 212, 217, 218, 227, 237, 241, 246, 248, 249, 257, 274, 275, 277, 285, 291, 297, 303, 324, 339, 348, 353, 364, 370, 377, 379, 386, 393, 404, 413, 422, 434, 441, 445, 459, 463, 475, 483, 492, 493, 511, 516, 524, 526, 536, 540, 558, 565, 571, 583, 585, 596, 620, 627, 640, 651], "q = (1/2, 1/2, 1/2)": [69, 83, 93, 103, 111, 131, 142, 154, 158, 175, 177, 184, 191, 192, 194, 202, 211, 214, 216, 217, 230, 234, 235, 245, 247, 253, 256, 271, 276, 285, 289, 292, 300, 306, 308, 344, 353, 355, 364, 364, 373, 379, 388, 399, 401, 413, 421, 434, 439, 450, 458, 463, 477, 481, 484, 499, 512, 515, 524, 531, 534, 538, 549, 570, 575, 578, 591, 592, 624, 630, 639, 645], "q = (1, 0, 1/2) ≡ (0, 1, 1/2)": [79, 79, 106, 106, 115, 115, 149, 149, 162, 162, 186, 186, 194, 194, 197, 197, 207, 207, 221, 221, 231, 231, 239, 239, 255, 255, 267, 267, 273, 273, 283, 283, 291, 291, 336, 336, 354, 354, 370, 370, 373, 373, 397, 397, 406, 406, 428, 428, 443, 443, 460, 460, 483, 483, 489, 489, 512, 512, 523, 523, 537, 537, 560, 560, 580, 580, 591, 591, 626, 626, 643, 643]}, "dispersion_cm-1": {"(ζ, 0, 0)": {"ζ = 0": [0, 0, 0, 63, 67, 109, 110, 120, 125, 128, 164, 166, 197, 214, 227, 230, 233, 234, 240, 240, 244, 249, 250, 252, 252, 257, 277, 277, 279, 279, 287, 294, 306, 314, 353, 354, 359, 362, 364, 370, 372, 379, 379, 383, 384, 389, 414, 446, 446, 450, 455, 475, 476, 479, 491, 492, 502, 508, 513, 540, 542, 551, 559, 562, 566, 566, 584, 602, 602, 630, 645, 682], "ζ = 1/2*": [71, 80, 89, 109, 115, 122, 150, 152, 158, 159, 170, 179, 179, 188, 193, 197, 212, 212, 222, 227, 235, 239, 246, 247, 248, 257, 264, 266, 274, 279, 280, 290, 295, 301, 334, 340, 350, 356, 361, 370, 383, 387, 388, 394, 401, 405, 412, 427, 435, 436, 469, 469, 478, 483, 495, 503, 507, 514, 523, 527, 533, 537, 558, 562, 572, 575, 590, 599, 624, 630, 635, 652], "ζ = 1": [45, 74, 104, 108, 115, 131, 133, 169, 170, 177, 179, 180, 185, 192, 198, 200, 210, 211, 212, 219, 231, 236, 243, 246, 247, 249, 250, 267, 276, 281, 285, 287, 292, 293, 320, 349, 357, 357, 371, 371, 377, 377, 394, 398, 403, 412, 413, 420, 440, 446, 460, 461, 474, 478, 483, 501, 517, 520, 521, 533, 536, 538, 550, 568, 572, 582, 589, 600, 619, 620, 644, 651]}, "(0, ζ, 0)": {"ζ = 0": [0, 0, 0, 63, 67, 109, 110, 118, 128, 141, 164, 171, 182, 214, 226, 230, 233, 234, 240, 240, 244, 249, 250, 252, 252, 256, 271, 277, 279, 287, 292, 293, 306, 314, 347, 354, 359, 364, 367, 369, 372, 379, 379, 382, 384, 401, 404, 446, 447, 450, 452, 471, 476, 479, 490, 498, 502, 507, 513, 541, 542, 551, 559, 562, 566, 566, 584, 602, 602, 630, 645, 681], "ζ = 1/2*": [34, 60, 74, 109, 110, 115, 116, 122, 155, 164, 166, 183, 188, 202, 202, 211, 221, 222, 226, 228, 237, 240, 244, 247, 249, 258, 271, 271, 275, 287, 290, 293, 299, 301, 339, 353, 354, 359, 364, 369, 378, 380, 387, 388, 391, 406, 410, 433, 450, 454, 461, 464, 472, 483, 486, 492, 507, 515, 524, 530, 543, 544, 551, 561, 565, 579, 583, 609, 613, 627, 629, 672], "ζ = 1": [45, 74, 104, 108, 115, 131, 133, 169, 170, 177, 179, 180, 185, 192, 198, 200, 210, 211, 212, 219, 231, 236, 243, 246, 247, 249, 250, 267, 276, 281, 285, 287, 292, 293, 320, 349, 357, 357, 371, 371, 377, 377, 394, 398, 403, 412, 413, 420, 440, 446, 460, 461, 474, 478, 483, 501, 517, 520, 521, 533, 536, 538, 550, 568, 572, 582, 589, 600, 619, 620, 644, 651]}, "(0, 0, ζ)": {"ζ = 0": [0, 0, 0, 63, 67, 109, 110, 118, 120, 128, 166, 171, 190, 214, 230, 233, 234, 235, 240, 240, 244, 249, 251, 252, 252, 260, 272, 277, 277, 279, 287, 292, 294, 306, 335, 353, 354, 359, 364, 370, 372, 376, 379, 383, 384, 389, 446, 446, 449, 450, 470, 475, 476, 479, 492, 502, 507, 508, 513, 535, 542, 542, 559, 562, 565, 566, 584, 602, 602, 630, 645, 660], "ζ = 1/4*": [24, 24, 49, 58, 61, 110, 112, 117, 119, 121, 167, 170, 191, 208, 228, 229, 232, 235, 239, 244, 246, 249, 251, 255, 256, 259, 267, 276, 279, 279, 289, 291, 294, 308, 334, 345, 359, 362, 363, 372, 372, 377, 378, 383, 385, 389, 445, 446, 450, 450, 472, 475, 477, 479, 496, 502, 506, 510, 513, 526, 539, 539, 560, 564, 566, 567, 592, 601, 602, 622, 649, 659], "ζ = 1/2": [44, 44, 46, 46, 91, 91, 112, 112, 118, 118, 169, 169, 197, 197, 226, 226, 233, 233, 244, 244, 251, 251, 252, 252, 257, 257, 272, 272, 278, 278, 291, 291, 302, 302, 337, 337, 360, 360, 369, 369, 375, 375, 380, 380, 388, 388, 445, 445, 450, 450, 475, 475, 477, 477, 503, 503, 510, 510, 512, 512, 536, 536, 562, 562, 568, 568, 601, 601, 608, 608, 655, 655]}}, "density_of_states": {"bin_width_cm-1": 40, "percent_of_modes": [0, 3, 5, 4, 8, 11, 10, 7, 5, 9, 5, 7, 8, 6, 6, 5, 2, 0]}, "mean_frequency_cm-1": 349, "mean_frequency_by_element_cm-1": {"Li": 301, "Sn": 215, "O": 425}, "debye_temperature_of_the_mean_frequency_K": 669, "widest_gap_cm-1": 0, "zero_point_energy_meV_per_atom": 64.9, "vibrational_free_energy_meV_per_atom": {"50 K": 65, "100 K": 64, "200 K": 56, "298 K": 40, "600 K": -43, "1000 K": -210}, "vibrational_entropy_J_per_K_mol_atoms": {"50 K": 0.9, "100 K": 3.9, "200 K": 11.5, "298 K": 18.5, "600 K": 33.6, "1000 K": 45.8}, "isochoric_heat_capacity_J_per_K_mol_atoms": {"50 K": 2.1, "100 K": 7.1, "200 K": 15.2, "298 K": 19.4, "600 K": 23.3, "1000 K": 24.3}, "isochoric_specific_heat_at_298_K_J_per_g_K": 0.644, "mean_on_site_force_constant_N_per_m": {"Li": 43, "Sn": 470, "O": 191}, "rms_displacement_along_one_axis_at_298_K_Å": {"Li": 0.155, "Sn": 0.067, "O": 0.083}, "rms_displacement_along_one_axis_at_0_K_Å": {"Li": 0.099, "Sn": 0.031, "O": 0.055}, "rms_displacement_by_axis_at_298_K_Å": {"Li": {"a": 0.155, "b": 0.168, "c": 0.142}, "Sn": {"a": 0.062, "b": 0.062, "c": 0.076}, "O": {"a": 0.082, "b": 0.082, "c": 0.084}}}, "structure": {"cell": {"a": 5.287, "b": 9.182, "c": 9.984, "beta": 100.33}, "sites": [["Li", "4c", 0.25, 0.25, 0], ["Li", "4e", 0, 0.5852, 0.25], ["Li", "8f", 0.2354, 0.4222, 0.4991], ["Sn", "4e", 0, 0.2497, 0.25], ["Sn", "4e", 0, 0.9172, 0.25], ["O", "8f", 0.1108, 0.0832, 0.1331], ["O", "8f", 0.1346, 0.4076, 0.1305], ["O", "8f", 0.1362, 0.2404, 0.6331]], "relaxed_in": "r²SCAN", "starting_structure": "a calculated one from the Materials Project"}, "ground_state": {"method": "r²SCAN", "program": "dft", "energy_above_hull_meV_per_atom": 0, "magnetic_order": "none"}, "notes_on_the_results": {"notes": ["The zone's boundary is listed only where a wave doubles the cell. The softest mode there has 69% of its kinetic energy on Sn and 25% on O.", "The spectrum has no gap wider than 6 cm⁻¹."]}, "run_times": {"this_property": ["r²SCAN single point, 176 runs: from 8 s (24 atoms, 64 k-points) to 30 s (48 atoms, 32 k-points) on 16 vCPUs, summing to 46 min.", "r²SCAN DFPT permittivity and Born charges with their ground state (24 atoms, 45 k-points, further k-points of its own for the field's response): 16 s on 16 vCPUs (AMD EPYC).", "phonopy, phonon spectrum and thermal properties from given force constants (24 atoms): 14 s on 4 vCPUs (AMD EPYC).", "phonopy, phonon density of states from given force constants (24 atoms): 7 s on 4 vCPUs (AMD EPYC).", "phonopy, phonon dispersion from given force constants (24 atoms): 2 s on 4 vCPUs (AMD EPYC).", "Together these used 12 vCPU-hours."]}}